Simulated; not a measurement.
{"title": "Electromigration barriers: the Si adatom on Pd2Si(11-20)", "crystal": {"formula": "Pd2Si", "structure": "Fe2P type", "space group": "P-62m (189)"}, "face": "An ideal cut, bare and relaxed, with no search for a reconstruction or segregation. It has Pd outermost. Of this plane's 5 ideal cuts it's the lowest in r²SCAN, at the exact composition. Those cuts are all between whole layers. A face with only part of its top layer wasn't among them, and can be lower.", "method": "Plane-wave PAW DFT, in a periodic slab of 208 atoms, 8.3 Å thick, with its lowest layers held, about 15 Å of vacuum and a dipole correction, at the perfect crystal's lattice at 0 K, with no spin–orbit coupling or zero-point energy. The learned potential PET-MAD proposed the starting structures, and gives none of the values. Structures and vibrations are r²SCAN's, without spin, with 0.25 eV of Gaussian smearing and k-points about 0.18 Å⁻¹ apart. Energies are single points on an interpolated mesh that is twice as fine, extrapolated from 0.15 eV of smearing to none, each with a search for lower electronic and magnetic states at 0.28 Å⁻¹. PBEsol and RPBE take those structures, scaled to their own volumes of the crystal. The smooth cutoff's middle is 390 eV in r²SCAN and 360 eV in the others. In our usual cell, of 78 sites, the defect came too near its own image, so the whole search was repeated in this wider one. The runs below include every cell's, and our tests of size began from the usual cells. The chemical potentials come from a bulk cell of 108 sites. The vibrations of form 3, the saddle of hop 5, the saddle of hop 6, the saddle of hop 7, the saddle of hop 9 and the saddle of hop 12 were run separately, in 306 minutes on an H100, and aren't among its listed runs.", "lab_check": "This method missed its lab check. The main method differed from 11 measured barriers of a metal's own adatom, on faces of Al, Cu, Ir, Rh and W, by 22% on average (9 too high), and gave no value for 1 more. Our limit for passing is 20%. Vacancies, formation energies and compounds' faces are unchecked.", "our_tests": "In r²SCAN, on pure metals, larger slabs moved 47 defects' easiest barriers on average by 5% of their mean size (0.29 eV at most, and 8 by over 10%), their formation energies by 10% (0.22 eV, and 22), and 39 activation energies by 4% (0.28 eV, and 7). Denser k-points moved barriers and activation energies by under 1% on average, and δD's prefactor by up to twofold. Compounds' faces weren't tested so. A search can miss a lower form or route. ", "about": "As this defect travels it carries 1 Si atom with it. A migration barrier is the highest saddle of the lowest route found on which the defect advances without end, over the lowest form that has the same atoms, which needn't lie on that route. How much it carries depends on its number too, so the activation energy adds its formation energy, with atoms taken from or given to the bulk. That is an effective energy at 300 °C, with the chemical potentials that the bulk's single defects set at the exact composition. δD is its number per area in equilibrium, with its vibrations' entropy, times its diffusion coefficient and an atom's volume, on a terrace with no steps or thermal expansion. Neither δD nor the activation energy is given where it forms for under 0.15 eV in this slab, since a face with so cheap a defect wouldn't stay as it was cut. Rates are from classical harmonic transition-state theory, with the forms in equilibrium with each other, and are poor for barriers under about 0.15 eV. All methods use r²SCAN's vibrations of all the free atoms, in which any mode under 0.3 THz counts as that, but for a saddle's unstable one. Diffusion is that of a walk on the listed hops. A hop with no prefactor of its own takes that of r²SCAN's limiting one, and a form with no vibrations of its own takes the entropy of r²SCAN's lowest. The walk's count of parallel paths can be threefold off. The temperatures stand for a working chip, an accelerated test and the hottest step in making its wiring, at zero pressure. The current's force isn't calculated here. Lengths are in Å, volumes in Å³, charges in e and moments in μB. Directions have three indices. Bader charges are rough, and are left out where the program found their basins unstable.", "search": {"about": "The potential tried the extra atom's hops, alone and in exchange with a neighbour. The defect could have at most two further misplaced atoms or empty sites, within about 5 Å, and no deeper than 1.6 Å. That width left out its displaced neighbours. A second search, from another seed, went on from the first. It sought no saddle over 7 eV. r²SCAN screened the likely hops by single points, and refined the lowest routes by climbing-image elastic bands.", "on the potential": {"forms": 23, "elastic bands": 758}}, "effective formation energy of its lowest form, eV": {"spread": "0.33 eV, or 97% of their mean size"}, "supercell": [[14.0048, -11.2088, 0.0], [14.0048, 11.2088, 0.0], [0.0, 0.0, 24.0]], "forms, with energies over each method's lowest": [{"form": 1}, {"form": 2}, {"form": 3}, {"form": 4}, {"form": 5}, {"form": 6}, {"form": 7}, {"form": 8}, {"form": 9}], "hops, with energies likewise": [{"hop": 1, "from form": 2, "to form": 1, "moves": ["Pd goes 1.04 Å, from Pd's site to off the sites", "Pd goes 0.9 Å", "Si goes 0.81 Å", "Si goes 0.77 Å"]}, {"hop": 2, "from form": 3, "to form": 1, "moves": ["Si goes 1.52 Å"], "note": "To within 0.15 Å, its saddle is also that of this hop in another orientation, and they share its rate in the diffusion."}, {"hop": 3, "from form": 4, "to form": 4, "moves": ["Pd goes 0.7 Å", "Pd goes 0.7 Å", "Pd goes 0.69 Å", "Pd goes 0.69 Å", "Si goes 0.68 Å"]}, {"hop": 4, "from form": 5, "to form": 4, "moves": ["Si goes 1.2 Å, from off the sites to Si's site", "Pd goes 0.95 Å", "Si goes 0.9 Å"], "note": "To within 0.15 Å, its saddle is also that of this hop in another orientation, and they share its rate in the diffusion."}, {"hop": 5, "from form": 7, "to form": 5, "moves": ["Si goes 1.22 Å", "Pd goes 0.91 Å, from off the sites to Pd's site"]}, {"hop": 6, "from form": 8, "to form": 4, "moves": ["Si goes 1.94 Å", "Pd goes 1.8 Å, from off the sites to Pd's site"]}, {"hop": 7, "from form": 1, "to form": 6, "moves": ["Pd goes 1.75 Å, from Pd's site to off the sites", "Si goes 1.7 Å, from Si's site to Pd's site", "Pd goes 1.24 Å, from off the sites to Pd's site"]}, {"hop": 8, "from form": 9, "to form": 4, "moves": ["Si goes 2.49 Å, from Pd's site to off the sites", "Pd goes 1.64 Å, from off the sites to Pd's site"], "note": "Its highest point is an end."}, {"hop": 9, "from form": 8, "to form": 8, "moves": ["Si goes 1.42 Å", "Pd goes 1.08 Å"], "note": "To within 0.15 Å, its saddle is also that of hop 12, and they share its rate in the diffusion."}, {"hop": 10, "from form": 8, "to form": 9, "moves": ["Si goes 0.76 Å, from off the sites to Pd's site", "Pd goes 0.73 Å"], "note": "Its highest point is an end."}, {"hop": 11, "from form": 9, "to form": 4, "moves": ["Si goes 2.49 Å, from Pd's site to off the sites", "Pd goes 1.99 Å, from off the sites to Pd's site"], "note": "Its highest point is an end."}, {"hop": 12, "from form": 4, "to form": 8, "moves": ["Si goes 2.95 Å", "Pd goes 1.61 Å, from Pd's site to off the sites"], "note": "To within 0.15 Å, its saddle is also that of hop 9, and they share its rate in the diffusion."}, {"hop": 13, "from form": 7, "to form": 6, "moves": ["Pd goes 1.69 Å", "Si goes 1.25 Å, from off the sites to Pd's site"]}], "directions": {"along [001]": {"migration barrier, eV": {"spread": "0.10 eV, or 11% of their mean size"}, "activation energy, with its formation, eV": {"spread": "0.37 eV, or 31% of their mean size"}, "rates": {"doubt": "This prefactor is over a hundred times our hops' median. We haven't tested whether the harmonic approximation holds there, so these rates may be far off.", "log10 of the passages over one such saddle each way, per second, over the number of defects in the lowest form": {"100 °C": {"spread": 4.4}, "300 °C": {"spread": 4.2}, "400 °C": {"spread": 4.1}}}, "log10 of δD, in cm³/s": {"100 °C": {"spread": 4.4}, "300 °C": {"spread": 2.7}, "400 °C": {"spread": 2.2}}, "doubts": ["Some of these results are doubtful; see the notes after them."], "notes_on_the_results": {"doubts": ["Hop 9's Vineyard prefactor from form 1 is 2200 THz, about a hundredfold or more from our hops' median. We haven't tested whether the harmonic approximation holds there, so the rates or diffusion that rest on it, in RPBE, may be far off."]}}, "across [001]": {"migration barrier, eV": {"spread": "0.22 eV, or 21% of their mean size"}, "activation energy, with its formation, eV": {"spread": "0.55 eV, or 40% of their mean size"}, "rates": {"log10 of the passages over one such saddle each way, per second, over the number of defects in the lowest form": {"100 °C": {"spread": 6.8}, "300 °C": {"spread": 5.8}, "400 °C": {"spread": 5.5}}}, "log10 of δD, in cm³/s": {"100 °C": {"spread": 6.7}, "300 °C": {"spread": 4.2}, "400 °C": {"spread": 3.5}}, "doubts": ["Some of these results are doubtful; see the notes after them."], "notes_on_the_results": {"doubts": ["Hop 13's Vineyard prefactor from form 3 is 0.00047 THz, about a hundredfold or more from our hops' median. We haven't tested whether the harmonic approximation holds there, so the rates or diffusion that rest on it, in r²SCAN, PBEsol and RPBE, may be far off."]}}}, "doubts": ["Some of these results are doubtful; see the notes after them."], "notes_on_the_results": {"doubts": ["The potential's search left paths untried or unsettled that might be lower.", "A route's highest point is one of its forms, since no barrier beyond that was resolved.", "A limiting hop's elastic band was stopped when it had nearly converged, or the program doubted it.", "In r²SCAN the Pd adatom on (11-20) forms for under 0.15 eV, so in equilibrium this face wouldn't stay as it was cut.", "In r²SCAN the Pd vacancy on (11-20) forms for under 0.15 eV, so in equilibrium this face wouldn't stay as it was cut.", "The crystal distorts easily: one vacancy or antisite can shift half of the bulk cell's atoms by about 0.08 Å or more, so its defects' energies and entropies may depend on the cell more than most crystals' do.", "The perfect crystal is close to unstable: its cell's softest vibration, of 0.4 THz, goes to 0.8i THz when its lengths grow by 1%. So its harmonic entropies and prefactors, and the numbers of defects and rates that rest on them, may be off tenfold or more."]}, "run_times": ["r²SCAN relaxation of the crystal, and its stresses in each functional, in the DFT code (9 atoms): 95 s on 16 vCPUs (AMD EPYC).", "r²SCAN relaxation of the clean face in the DFT code (26 atoms): 19 s on 16 vCPUs (AMD EPYC).", "r²SCAN relaxation, 9 runs (78 to 79 atoms): 65 to 238 s each on 16 vCPUs (AMD EPYC, Intel Xeon).", "r²SCAN single point, with a search for lower electronic states, in the DFT code (78 atoms): 441 s on 16 vCPUs (Intel Xeon).", "PBEsol single point, with a search for lower electronic states, in the DFT code (78 atoms): 284 s on 16 vCPUs (Intel Xeon).", "RPBE single point, with a search for lower electronic states, in the DFT code (78 atoms): 595 s on 16 vCPUs (Intel Xeon).", "r²SCAN vibrations in the DFT code (78 atoms): 1,043 s on 16 vCPUs (AMD EPYC).", "search for forms and paths on a learned potential, 2 runs (79 to 209 atoms): 4,611 to 18,484 s each on 16 vCPUs (AMD EPYC).", "r²SCAN single points on proposed structures in the DFT code, 7 runs (79 atoms): 194 to 629 s each on 16 vCPUs (AMD EPYC, Intel Xeon).", "r²SCAN climbing-image elastic band in the DFT code, 10 runs (79 to 209 atoms): 493 to 7,999 s each on 16 vCPUs (AMD EPYC, Intel Xeon).", "r²SCAN climbing-image elastic band in the DFT code, 34 runs (79 to 209 atoms): 28 to 169 s each on one H100.", "r²SCAN relaxation, 27 runs (79 to 209 atoms): 9 to 34 s each on one H100.", "r²SCAN single point, with a search for lower electronic states, in the DFT code, 44 runs (79 to 209 atoms): 19 to 49 s each on one H100.", "PBEsol single point, with a search for lower electronic states, in the DFT code, 44 runs (79 to 209 atoms): 13 to 27 s each on one H100.", "RPBE single point, with a search for lower electronic states, in the DFT code, 44 runs (79 to 209 atoms): 13 to 27 s each on one H100.", "r²SCAN vibrations, for some of the atoms, in the DFT code, 6 runs (79 atoms): 2,908 to 10,001 s each on 16 vCPUs (AMD EPYC, Intel Xeon).", "r²SCAN vibrations in the DFT code (208 atoms): 177 s on one H100.", "r²SCAN single points on proposed structures in the DFT code, 10 runs (209 atoms): 14 to 39 s each on one H100.", "r²SCAN single point, with a search for lower electronic states, in the DFT code, in which at least one calculation stopped for want of memory, 17 runs (209 atoms): 816 to 1,750 s each on 16 vCPUs (AMD EPYC, AMD EPYC 9755, Intel Xeon).", "PBEsol single point, with a search for lower electronic states, in the DFT code, in which at least one calculation stopped for want of memory, 15 runs (209 atoms): 239 to 723 s each on 16 vCPUs (AMD EPYC, AMD EPYC 9755, Intel Xeon, Intel Xeon 6975P-C).", "RPBE single point, with a search for lower electronic states, in the DFT code, in which at least one calculation stopped for want of memory, 15 runs (209 atoms): 259 to 713 s each on 16 vCPUs (AMD EPYC, AMD EPYC 9755, Intel Xeon, Intel Xeon 6975P-C).", "r²SCAN vibrations, for some of the atoms, in the DFT code, in which at least one calculation stopped for want of memory, 13 runs: 202 to 716 s each on 16 vCPUs (AMD EPYC, AMD EPYC 9755, Intel Xeon, Intel Xeon 6975P-C).", "r²SCAN vibrations, for some of the atoms, in the DFT code, 20 runs (209 atoms): 467 to 548 s each on one H100.", "search for forms and paths on a learned potential (209 atoms): 10,501 s on 32 vCPUs (AMD EPYC)."]}